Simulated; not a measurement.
{"material": "amorphous SiO₂/largely crystalline HfO₂ with an oxide layer of 50% Tc and 50% Yb", "family": "dipole layers between amorphous silica and largely crystalline hafnia", "design": {"dopant": "Tc", "codopant": "Yb", "share": 50}, "added_cations_1e14_per_cm2": {"Tc": 3.63, "Yb": 3.63}, "method": "Learned potentials made this structure. NEP89 quenched the two films, and PET-MAD relaxed them, and then, with every mass set to 25 u, melted the middle of the stack at 5000 K, held it at 3200 K for 4.5 ps, cooled it to 1400 K in 9 ps and then to 100 K, and relaxed it. r²SCAN in VASP at 420 eV (PAW, Γ point, dipole correction) then relaxed it for up to 12 steps, towards 0.12 eV/Å. Atoms tagged 0 stayed where the potentials put them, and those tagged 2 moved as one body. A threshold shift is the vacuum step of a blank, which is the same stack with a layer of HfO₂, less this stack's. The learned potential is poor for open 4f shells, so it melted Lu in place of Yb, and only the DFT relaxation tells the two apart. There Yb is trivalent, with its 4f electrons held in the core, so their levels are left out of the gap. In trials with Tc alone, no chain of bonds joined the silica to the hafnia in 8 of 11 cells. The shift of such a cell is that of two separate faces with the oxide between them, and not of a bonded gate stack. Our DFT code has no PAW file of Eu, Gd or Yb with 4f in the core, so VASP calculated these cells. The undoped ones are our DFT code's.", "check_against_measurements": "This method missed its check: for six elements, differences between mean shifts were 0.32 V off, where 0.25 was allowed and predicting no change gives 0.44. That supports a large change's direction, and not its size. The other quantities are unchecked. No measured shift was compared for Tc. No measured shift was compared for Yb.", "limits": "There is no silicon channel, gate metal or fixed charge, and the layer was put at the interface by hand. The potentials have no explicit long-range electrostatics. PET-MAD's energies favour large dipoles more than r²SCAN's do, so it probably exaggerates differences between layers. The slab's free faces can set its gap. The melt's height is fixed by an assumed volume for each oxide, which the added thickness mostly repeats.", "note": "This is one small glass. Its step scatters from glass to glass by 0.6 to 1.2 V, depending on the layer, so only the mean of many is a prediction. A state's shares are of its weight inside VASP's PAW spheres, and another division would give other shares.", "zero_of_the_shifts": "The blank only adds HfO₂ to HfO₂, which should shift nothing, yet its vacuum step lies 0.26 ± 0.05 V from that of the stack with no layer, for an unknown cause. So the zero of these shifts is unsure by about that much, and those from the blank were mostly more negative than the measured ones.", "r2SCAN": {"vacuum_step_hafnia_less_silica_eV": -2.828, "slab_gap_eV": 0.532, "highest_filled_state_shares": {"O": 0.94, "Si": 0.01, "Hf": 0.02, "Tc": 0.0, "Yb": 0.02}, "lowest_empty_state_shares": {"O": 0.3, "Si": 0.0, "Hf": 0.04, "Tc": 0.61, "Yb": 0.05}, "threshold_shift_V": 1.439, "largest_force_left_eV_per_angstrom": 0.259, "dopants": {"Tc": {"effective_coordination_number": 4.07, "oxygen_bond_angstrom": 1.732, "share_of_its_oxygens_on_Si": 0.06, "share_of_its_oxygens_on_Hf": 0.41}, "Yb": {"effective_coordination_number": 4.85, "oxygen_bond_angstrom": 2.161, "share_of_its_oxygens_on_Si": 0.69, "share_of_its_oxygens_on_Hf": 0.19}}, "Si_O_Si_bridges": 41, "oxygens_on_one_Si": 14, "O_O_bonds": 0}, "structure_from_the_learned_potentials": {"cell_angstrom": [10.5, 10.5, 31.0], "elements": "O O O Si O O Si Si O O O O O O Si O O Si Si O O O Si O O Si Si Si Si O O O Si Si O O O O O O O O O Si O Si O O O O O O Si Si Si O Si O Si O Si O O Si O Si Si O O O O O O O Hf O O O Hf O O O Hf O O O O Hf Hf Hf O Hf Hf Hf O Hf Hf O Hf O Hf Hf O O O Hf Hf O O O O O Hf O O O Hf O O O Hf Hf O Hf O Hf Hf O O O O O O O O O Hf O O O O O O O O Tc O Yb O Tc O Yb Yb O O Tc O O O O O O O O O O O Tc O O Yb O", "tags": "0010101110110011100001100000111101010111100011001100110001111111000011002121222112111212221121211121112122122111121222122221211111122211222212121111111111111111111111111111", "positions_angstrom": [[1.993, 1.491, 8.948], [4.124, 2.274, 7.551], [1.532, 9.3, 12.237], [9.264, 4.665, 6.027], [8.452, 8.871, 10.047], [5.684, 2.677, 5.52], [4.606, 10.114, 9.597], [3.988, 1.592, 11.661], [6.312, 0.912, 14.019], [8.797, 4.752, 7.581], [5.309, 5.744, 12.964], [1.532, 5.735, 9.605], [2.145, 7.383, 8.011], [10.11, 0.345, 8.703], [5.978, 6.15, 9.514], [9.639, 8.194, 12.585], [3.405, 3.692, 9.698], [0.971, 0.713, 7.94], [4.201, 2.12, 5.945], [4.209, 0.537, 5.583], [8.827, 8.846, 6.036], [2.517, 2.086, 11.87], [8.689, 10.309, 9.319], [0.707, 1.694, 6.658], [6.186, 9.282, 6.016], [2.077, 8.446, 6.778], [9.853, 7.606, 6.346], [4.667, 9.713, 6.404], [3.101, 4.019, 15.56], [3.896, 8.174, 12.698], [6.824, 6.641, 10.852], [6.555, 4.763, 8.91], [0.854, 7.152, 8.976], [8.774, 2.366, 11.132], [7.365, 2.613, 7.65], [4.35, 6.072, 9.725], [4.688, 10.034, 7.992], [3.312, 9.331, 10.256], [1.245, 6.697, 12.688], [0.514, 7.951, 10.326], [8.523, 4.528, 18.056], [10.065, 7.369, 7.972], [2.804, 2.816, 5.372], [7.881, 3.848, 8.568], [4.471, 1.158, 10.149], [6.425, 2.363, 13.266], [1.689, 9.894, 7.383], [1.978, 3.761, 7.649], [10.18, 2.665, 11.781], [6.37, 7.562, 8.783], [3.549, 8.567, 6.103], [7.71, 10.076, 8.04], [3.097, 9.312, 11.873], [3.021, 5.22, 10.12], [2.926, 2.761, 8.518], [8.186, 3.61, 5.353], [1.425, 3.113, 6.264], [5.885, 9.499, 10.358], [8.201, 7.956, 13.177], [7.072, 8.578, 12.233], [6.957, 8.232, 10.302], [8.388, 0.929, 10.447], [7.667, 2.575, 12.3], [0.619, 7.953, 11.969], [9.304, 6.249, 5.61], [7.235, 2.443, 6.028], [7.643, 9.903, 6.429], [7.726, 0.898, 5.737], [8.594, 3.444, 9.917], [2.851, 4.993, 11.7], [0.268, 4.088, 5.693], [0.856, 7.983, 5.795], [8.281, 4.814, 25.594], [3.352, 6.298, 19.694], [1.737, 3.062, 25.218], [6.46, 3.416, 14.523], [8.278, 1.315, 25.59], [0.265, 10.063, 23.833], [9.652, 8.312, 24.119], [8.748, 2.859, 20.291], [1.697, 9.41, 20.052], [0.263, 3.064, 23.831], [0.199, 2.938, 21.1], [8.07, 8.951, 17.168], [1.035, 0.644, 17.892], [2.988, 10.069, 23.635], [5.903, 1.383, 17.932], [1.737, 10.062, 25.22], [1.738, 6.561, 25.214], [6.988, 6.562, 25.222], [7.89, 6.594, 14.027], [5.515, 1.31, 19.784], [4.403, 8.314, 24.116], [8.594, 10.237, 21.424], [3.032, 8.314, 25.586], [2.901, 10.318, 21.503], [7.154, 6.102, 18.843], [3.569, 8.232, 21.573], [6.984, 3.062, 25.219], [7.411, 5.481, 20.796], [3.472, 3.093, 21.477], [3.844, 4.703, 18.509], [0.588, 1.313, 25.646], [4.173, 4.894, 22.04], [3.032, 4.812, 25.584], [9.651, 1.312, 24.119], [4.227, 8.19, 19.393], [5.84, 8.316, 25.647], [5.513, 3.061, 23.828], [9.677, 1.289, 22.043], [4.255, 1.242, 22.026], [4.213, 10.228, 19.97], [7.584, 3.668, 21.551], [2.99, 6.564, 23.63], [9.227, 8.402, 21.976], [5.516, 6.564, 23.832], [4.399, 1.312, 24.119], [0.59, 4.815, 25.644], [2.626, 7.716, 15.385], [8.239, 10.063, 23.635], [6.986, 10.063, 25.218], [9.649, 4.813, 24.119], [8.282, 8.312, 25.592], [6.141, 5.437, 14.56], [0.59, 8.31, 25.645], [2.568, 6.262, 21.562], [9.344, 6.578, 21.142], [4.262, 5.17, 15.287], [5.744, 4.763, 18.321], [4.375, 6.969, 17.456], [8.934, 6.952, 19.308], [8.238, 6.563, 23.636], [0.266, 6.562, 23.825], [5.839, 4.812, 25.643], [1.8, 1.57, 21.284], [5.874, 2.926, 20.982], [4.402, 4.812, 24.114], [5.837, 1.312, 25.645], [2.984, 3.058, 23.631], [3.03, 1.314, 25.594], [0.79, 6.786, 21.047], [8.235, 3.066, 23.634], [3.713, 2.542, 15.629], [5.518, 10.064, 23.826], [3.762, 2.955, 19.502], [8.242, 7.789, 15.969], [9.534, 10.094, 19.589], [1.37, 3.618, 12.457], [9.627, 4.625, 21.995], [0.564, 9.791, 18.757], [1.783, 4.263, 21.322], [3.232, 6.182, 13.405], [5.329, 1.394, 15.954], [7.964, 8.96, 14.537], [5.083, 2.535, 12.368], [4.012, 8.21, 16.203], [4.589, 9.885, 15.535], [6.905, 0.237, 20.731], [0.471, 3.194, 19.092], [7.274, 6.435, 16.612], [3.992, 0.102, 12.464], [0.529, 8.485, 17.724], [2.592, 4.436, 17.053], [10.387, 3.502, 16.385], [8.834, 1.764, 17.67], [3.583, 9.206, 17.689], [9.83, 7.317, 15.928], [9.647, 3.222, 17.858], [5.433, 7.656, 15.121], [2.08, 4.295, 14.335], [5.56, 9.392, 13.555], [6.073, 7.704, 19.383]]}, "structure_after_r2SCAN": {"cell_angstrom": [10.5, 10.5, 31.0], "elements": "O O O Si O O Si Si O O O O O O Si O O Si Si O O O Si O O Si Si Si Si O O O Si Si O O O O O O O O O Si O Si O O O O O O Si Si Si O Si O Si O Si O O Si O Si Si O O O O O O O Hf O O O Hf O O O Hf O O O O Hf Hf Hf O Hf Hf Hf O Hf Hf O Hf O Hf Hf O O O Hf Hf O O O O O Hf O O O Hf O O O Hf Hf O Hf O Hf Hf O O O O O O O O O Hf O O O O O O O O Tc O Yb O Tc O Yb Yb O O Tc O O O O O O O O O O O Tc O O Yb O", "tags": "0010101110110011100001100000111101010111100011001100110001111111000011002121222112111212221121211121112122122111121222122221211111122211222212121111111111111111111111111111", "positions_angstrom": [[1.993, 1.491, 8.948], [4.124, 2.274, 7.551], [1.509, 9.289, 12.26], [9.264, 4.665, 6.027], [8.444, 8.9, 10.067], [5.684, 2.677, 5.52], [4.597, 10.129, 9.592], [3.976, 1.643, 11.662], [6.338, 0.921, 14.008], [8.797, 4.752, 7.581], [5.387, 5.796, 13.027], [1.545, 5.735, 9.625], [2.145, 7.383, 8.011], [10.11, 0.345, 8.703], [5.982, 6.162, 9.483], [9.643, 8.107, 12.561], [3.424, 3.704, 9.686], [0.971, 0.713, 7.94], [4.201, 2.12, 5.945], [4.209, 0.537, 5.583], [8.827, 8.846, 6.036], [2.531, 2.211, 11.865], [8.689, 10.336, 9.317], [0.707, 1.694, 6.658], [6.186, 9.282, 6.016], [2.077, 8.446, 6.778], [9.853, 7.606, 6.346], [4.667, 9.713, 6.404], [3.149, 4.074, 15.58], [3.892, 8.218, 12.7], [6.781, 6.726, 10.835], [6.571, 4.767, 8.938], [0.854, 7.152, 8.976], [8.799, 2.389, 11.133], [7.365, 2.613, 7.65], [4.358, 6.105, 9.664], [4.688, 10.034, 7.992], [3.296, 9.361, 10.266], [1.272, 6.662, 12.684], [0.528, 7.948, 10.329], [8.598, 4.494, 18.164], [10.065, 7.369, 7.972], [2.804, 2.816, 5.372], [7.881, 3.848, 8.568], [4.479, 1.168, 10.168], [6.453, 2.379, 13.258], [1.689, 9.894, 7.383], [1.978, 3.761, 7.649], [10.203, 2.695, 11.793], [6.404, 7.55, 8.699], [3.549, 8.567, 6.103], [7.71, 10.076, 8.04], [3.067, 9.345, 11.877], [3.055, 5.237, 10.098], [2.926, 2.761, 8.518], [8.186, 3.61, 5.353], [1.425, 3.113, 6.264], [5.871, 9.476, 10.362], [8.237, 7.982, 13.251], [7.069, 8.624, 12.402], [6.951, 8.248, 10.171], [8.403, 0.949, 10.461], [7.699, 2.62, 12.311], [0.629, 7.921, 11.966], [9.304, 6.249, 5.61], [7.235, 2.443, 6.028], [7.643, 9.903, 6.429], [7.726, 0.898, 5.737], [8.613, 3.454, 9.914], [2.963, 5.04, 11.691], [0.268, 4.088, 5.693], [0.856, 7.983, 5.795], [8.304, 4.772, 25.603], [3.388, 6.296, 19.722], [1.759, 3.019, 25.227], [6.475, 3.412, 14.545], [8.301, 1.272, 25.599], [0.288, 10.02, 23.842], [9.674, 8.269, 24.128], [8.837, 2.803, 20.32], [1.841, 9.334, 20.018], [0.286, 3.021, 23.84], [0.266, 2.888, 21.129], [8.445, 8.819, 17.255], [1.092, 0.529, 17.885], [3.011, 10.027, 23.644], [5.95, 1.384, 17.972], [1.76, 10.02, 25.23], [1.76, 6.518, 25.223], [7.011, 6.519, 25.231], [7.938, 6.612, 14.133], [5.586, 1.27, 19.813], [4.426, 8.272, 24.126], [8.656, 10.19, 21.454], [3.054, 8.272, 25.596], [2.974, 10.28, 21.521], [7.221, 6.1, 18.862], [3.617, 8.196, 21.63], [7.007, 3.019, 25.228], [7.477, 5.437, 20.801], [3.499, 3.057, 21.48], [3.884, 4.728, 18.511], [0.611, 1.271, 25.656], [4.201, 4.844, 22.064], [3.054, 4.769, 25.594], [9.674, 1.27, 24.128], [4.278, 8.172, 19.401], [5.863, 8.273, 25.656], [5.536, 3.019, 23.838], [9.716, 1.241, 22.074], [4.294, 1.222, 22.046], [4.304, 10.182, 20.04], [7.655, 3.629, 21.552], [3.013, 6.521, 23.64], [9.287, 8.362, 22.006], [5.539, 6.521, 23.841], [4.421, 1.269, 24.128], [0.613, 4.772, 25.653], [2.753, 7.808, 15.381], [8.262, 10.02, 23.645], [7.009, 10.02, 25.228], [9.672, 4.77, 24.128], [8.304, 8.27, 25.601], [6.201, 5.446, 14.604], [0.613, 8.267, 25.654], [2.619, 6.224, 21.573], [9.387, 6.538, 21.179], [4.328, 5.215, 15.339], [5.783, 4.795, 18.325], [4.346, 6.987, 17.458], [8.986, 6.942, 19.363], [8.261, 6.52, 23.645], [0.288, 6.519, 23.834], [5.862, 4.77, 25.653], [1.837, 1.506, 21.299], [5.966, 2.876, 20.991], [4.425, 4.77, 24.124], [5.86, 1.269, 25.654], [3.007, 3.015, 23.641], [3.053, 1.271, 25.604], [0.834, 6.738, 21.099], [8.258, 3.023, 23.644], [3.784, 2.606, 15.701], [5.54, 10.021, 23.835], [3.817, 2.995, 19.53], [8.48, 7.686, 16.024], [9.667, 10.032, 19.654], [1.357, 3.752, 12.42], [9.665, 4.576, 22.021], [0.652, 9.69, 18.772], [1.816, 4.225, 21.355], [3.291, 6.219, 13.392], [5.44, 1.486, 15.957], [8.257, 8.936, 14.674], [5.105, 2.541, 12.379], [4.136, 8.272, 16.227], [4.596, 9.96, 15.57], [6.999, 0.194, 20.716], [0.557, 3.12, 19.131], [7.353, 6.43, 16.67], [3.931, 0.152, 12.474], [0.614, 8.376, 17.764], [2.614, 4.488, 17.072], [10.441, 3.488, 16.464], [8.906, 1.73, 17.726], [3.721, 9.263, 17.746], [10.009, 7.056, 15.938], [9.706, 3.187, 17.928], [5.506, 7.704, 15.164], [2.161, 4.345, 14.329], [5.518, 9.446, 13.529], [6.108, 7.68, 19.397]]}, "run_times": ["melt and quench of 2 cells with the learned potential PET-MAD, 64 runs (172 atoms): 3,918 to 6,129 s each on 4 vCPUs (AMD EPYC).", "r²SCAN relaxation in VASP, 125 runs (172 atoms): 1,512 to 23,569 s each on 16 vCPUs (AMD EPYC, Intel Xeon).", "HSE06 single point in VASP, 4 runs (172 atoms): 1,584 to 2,868 s each on 16 vCPUs (AMD EPYC).", "r²SCAN relaxation in VASP, with no result as it passed its time limit, 2 runs: 24,004 s each on 16 vCPUs (AMD EPYC)."]}